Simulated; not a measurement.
{"formula": "La2HTe2F", "space_group": "P-6m2", "property": "effective masses", "method": {"name": "r²SCAN without spin–orbit coupling or phonons, as the bare bands' conductivity masses, averaged over each edge's carriers at 300 K", "program": "The DFT code and BoltzTraP2 26.3.1", "known_error": "In our tests against HSE06 with spin–orbit coupling, r²SCAN's mean masses were 8% off for the electrons of 12 semiconductors and 13% off for the holes of nine, which were mostly too light."}, "notes": ["A carrier's mass is the harmonic mean over directions.", "The distance to the next band is the least at one k-point, among the states within 0.1 eV of the edge.", "Spin–orbit coupling on its heavy atoms can change the masses markedly.", "Spin–orbit coupling splits a degenerate valence top, and can make the holes' density-of-states mass lighter.", "The remaining notes are on the crystal's structure and ground state.", "The gap in r²SCAN is typically 20 to 30% too narrow, by our tests.", "With spin–orbit coupling a gap in r²SCAN is usually too narrow, so it needn't be nearer the real one than the gap without."], "structure": {"cell": {"a": 4.285, "c": 8.952}, "sites": [["La", "1a", 0, 0, 0], ["La", "1d", "1/3", "2/3", 0.5], ["H", "1b", 0, 0, 0.5], ["Te", "2i", "2/3", "1/3", 0.2549], ["F", "1c", "1/3", "2/3", 0]], "relaxed_in": "r²SCAN", "starting_structure": "a calculated one from the Open Quantum Materials Database"}, "values": {"electron_mass_mₑ": 0.42, "electron_masses_by_direction_mₑ": {"in the ab plane": 0.38, "along c": 0.52}, "electron_density_of_states_mass_mₑ": 0.4, "effective_density_of_conduction_states_at_300_K_per_cm3": 6.3e+18, "conduction_bottom_at": "Γ", "distance_to_the_next_conduction_band_eV": 0.95, "hole_mass_mₑ": 1.1, "hole_masses_by_direction_mₑ": {"in the ab plane": 0.87, "along c": 2.4}, "hole_density_of_states_mass_mₑ": 1.7, "effective_density_of_valence_states_at_300_K_per_cm3": 5.8e+19, "valence_top_at": "A", "distance_to_the_next_valence_band_eV": 0.0}, "ground_state": {"method": "r²SCAN", "program": "dft", "energy_above_hull_meV_per_atom": 11, "magnetic_order": "none"}, "notes_on_the_results": {"notes": ["Two bands meet at the valence top, to within 5 meV."]}, "run_times": {"this_property": ["r²SCAN single point with band energies, 3 runs (6 atoms, 81 k-points): from 6 s (bands at 42 k-points) to 9 s (bands at 90 k-points) on 4 vCPUs, summing to 23 s.", "r²SCAN single point with band energies, 2 runs (6 atoms, 81 k-points, bands at 320 k-points): 15 to 16 s each on 16 vCPUs (Intel Xeon).", "BoltzTraP2, band interpolation and Boltzmann transport (6 atoms, 6 bands, 155 irreducible k-points): 5 s on 4 vCPUs (AMD EPYC).", "Together these used 10 vCPU-minutes."]}}